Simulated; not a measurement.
{"material": "amorphous Si₆₁Y₃₉ oxide", "family": "silicate glasses and oxynitrides", "design": {"base": "Si", "second": "Y", "second_percent": 39, "third": null, "third_percent": 0, "fourth": null, "fourth_percent": 0, "nitrogen": 0}, "nominal_atomic_percent": {"O": 64.35, "Si": 21.75, "Y": 13.9}, "method": "One cell of this glass, which learned potentials quenched from the melt and DFT then relaxed. One cell's values scatter about the glass's. Springs kept the hot anions from pairing. So fast a quench leaves more disorder than a real glass has, and the composition may really crystallise or unmix. VASP then calculated the cells in r²SCAN+rVV10 at one k-point, without spin. A cell counts as relaxed if no force is over 0.15 eV/Å. A learned potential proposes how the ions follow a strain or a field, and directions in which it slides are pinned. That can leave one cell's modulus a fifth too high. The moduli are Voigt's averages, an upper bound. Neighbours are counted within 1.32 times the cation's usual distance to its three nearest anions, and their means are over the cations. The mean bond length averages each kind of bond's median. The formation energy is from the elements' crystals and molecules, whose runs had their own cutoff and k-meshes, with no correction. The electrons' responses are plain r²SCAN's. The spectrum is of independent electrons on a finer mesh, with the empty bands raised by HSE06's shift. Tauc's line is fitted where α is 30,000 to 200,000 per cm, and no gap is given where it ends well below the cells' lowest transitions. The index is at 633 nm, from ε∞ in a finite field, with that spectrum's dispersion.", "check_against_measurements": {"summary": "Against measurements on dense films and bulk glasses of oxides and oxynitrides, this method's mean error, and its root-mean-square error in a change, were: density 1% low and 5% (45 cases); Young's modulus 18% low and 21% (29 cases); index 1% high and 3% (34 cases); dielectric constant κ 3% low and 37% (76 cases); Tauc gap 13% low and 23% (31 cases, and 1 with no value). Over amorphous materials of all sorts, they were 1% high and 2% for 50 bond lengths, and 1% high and 13% for 53 coordination numbers. No formation energy or thermal conductivity was compared.", "properties": {"density": {"bar": "met", "least_change_taken_as_resolved": "12%"}, "Young's modulus": {"bar": "missed, with an error in a change of 21% (23% among films), against a bar of 11% and 64% for predicting no change", "least_change_taken_as_resolved": "26%"}, "refractive index": {"bar": "missed, with an error in a change of 4.1% among films, against a bar of 3.5% and 19% for predicting no change", "least_change_taken_as_resolved": "7%"}, "dielectric constant κ": {"bar": "missed, with an error in a change of 37% (45% among films), against a bar of 15% and 90% for predicting no change", "least_change_taken_as_resolved": "57%"}, "Tauc gap": {"bar": "missed, with an error in a change of 23%, against a bar of 9% and 39% for predicting no change", "least_change_taken_as_resolved": "26%"}, "mean bond length": {"bar": "missed, with an error in a change of 2.7% among films, against a bar of 2% and 22% for predicting no change", "least_change_taken_as_resolved": "4%"}, "mean coordination number": {"bar": "missed, with an error in a change of 13% (15% among films), against a bar of 10% and 69% for predicting no change", "least_change_taken_as_resolved": "17%"}}}, "atoms_in_the_cell": {"O": 65, "Si": 22, "Y": 14}, "density_g_per_cm3": 3.443, "youngs_modulus_gpa": 69.102, "mean_coordination": 4.861, "mean_bond_length_angstrom": 1.947, "formation_energy_ev_per_atom": -3.314, "static_dielectric_constant": 8.069, "refractive_index": 1.677, "tauc_gap_ev": 6.538, "bulk_modulus_gpa": 58.765, "shear_modulus_gpa": 26.496, "electronic_dielectric_constant": 2.763, "hse06_gap_between_levels_at_gamma_ev": 5.939, "failures": [], "structure_from_the_learned_potential": {"cubic_cell_side_angstrom": 11.242, "positions_angstrom": {"O": [[0.351, 5.168, 4.091], [9.351, 6.954, 5.785], [11.06, 2.657, 4.36], [3.254, 8.038, 5.743], [8.39, 3.83, 4.138], [3.427, 0.919, 0.042], [2.434, 1.22, 5.058], [6.744, 3.853, 9.127], [7.139, 4.88, 6.74], [7.043, 5.425, 0.013], [8.46, 6.899, 1.879], [10.947, 7.572, 2.425], [6.567, 10.241, 7.646], [2.615, 0.612, 2.466], [4.556, 10.997, 9.132], [8.314, 1.349, 9.457], [2.033, 4.456, 0.837], [1.621, 10.644, 7.439], [5.684, 3.936, 4.776], [10.417, 11.01, 8.547], [4.688, 8.685, 3.578], [4.583, 4.332, 10.815], [9.466, 9.466, 1.737], [2.437, 5.672, 5.385], [8.292, 2.64, 0.592], [0.342, 0.19, 3.703], [7.184, 6.278, 4.505], [0.619, 7.631, 5.012], [0.198, 3.52, 6.915], [5.024, 6.172, 5.9], [1.493, 10.315, 0.569], [5.034, 7.402, 1.217], [5.671, 4.526, 2.261], [2.793, 3.217, 6.763], [4.029, 9.924, 1.316], [9.038, 0.998, 3.763], [2.5, 9.976, 4.289], [3.976, 2.161, 9.13], [0.065, 6.437, 7.317], [9.948, 4.279, 1.433], [10.787, 2.706, 10.623], [8.069, 0.046, 0.362], [3.519, 3.576, 3.241], [4.754, 10.116, 5.811], [5.623, 6.272, 9.323], [1.71, 4.485, 8.988], [0.281, 6.797, 11.078], [6.469, 9.355, 10.034], [4.584, 8.479, 8.418], [3.291, 6.411, 7.818], [5.887, 1.988, 3.187], [8.654, 8.52, 3.888], [9.074, 8.58, 10.457], [3.189, 6.971, 10.285], [1.392, 2.0, 8.577], [2.222, 6.537, 2.892], [10.589, 1.749, 1.824], [0.639, 8.88, 9.229], [6.463, 2.269, 6.907], [7.014, 8.48, 5.905], [10.693, 9.059, 6.886], [7.083, 10.967, 4.956], [6.552, 9.275, 1.809], [6.001, 1.451, 10.812], [8.859, 3.205, 7.365]], "Si": [[7.249, 3.457, 7.625], [3.798, 9.216, 4.811], [5.507, 9.711, 8.829], [8.023, 7.578, 5.043], [6.266, 5.276, 5.454], [7.63, 1.435, 10.919], [0.32, 9.924, 8.03], [1.555, 3.446, 7.771], [9.441, 8.046, 2.507], [5.112, 3.398, 3.288], [2.818, 10.984, 1.096], [10.854, 7.564, 6.299], [1.953, 0.2, 3.898], [3.521, 6.543, 6.225], [5.972, 4.861, 10.163], [5.014, 8.822, 1.974], [6.399, 9.998, 6.002], [4.596, 1.086, 10.118], [4.205, 7.024, 9.075], [10.554, 1.438, 3.442], [1.395, 6.416, 4.269], [9.979, 2.814, 0.761]], "Y": [[8.46, 10.277, 9.449], [11.131, 8.876, 0.187], [1.931, 3.386, 4.725], [3.049, 0.96, 7.314], [7.944, 10.731, 2.548], [0.404, 5.641, 1.606], [3.833, 5.548, 1.39], [1.215, 6.673, 9.199], [7.229, 7.695, 0.148], [7.863, 4.757, 2.11], [2.415, 3.086, 10.543], [7.28, 2.012, 4.87], [10.304, 2.014, 8.598], [9.918, 4.389, 5.549]]}}, "structure_relaxed_by_dft": {"cubic_cell_side_angstrom": 11.186, "positions_angstrom": {"O": [[0.327, 5.174, 4.023], [9.317, 6.893, 5.818], [11.051, 2.654, 4.319], [3.212, 7.987, 5.844], [8.358, 3.796, 4.041], [3.427, 0.891, 0.132], [2.434, 1.225, 5.059], [6.912, 3.871, 9.066], [7.083, 4.817, 6.661], [7.224, 5.501, 11.151], [8.496, 6.917, 1.928], [10.96, 7.674, 2.373], [6.528, 10.168, 7.656], [2.602, 0.561, 2.512], [4.531, 11.034, 9.09], [8.23, 1.372, 9.343], [1.969, 4.36, 0.795], [1.647, 10.6, 7.375], [5.688, 3.873, 4.672], [10.374, 10.968, 8.501], [4.62, 8.572, 3.643], [4.79, 4.38, 10.723], [9.343, 9.508, 1.734], [2.405, 5.636, 5.353], [8.26, 2.643, 0.551], [0.324, 0.158, 3.742], [7.189, 6.245, 4.454], [0.607, 7.609, 4.966], [0.078, 3.581, 6.939], [4.986, 6.116, 5.763], [1.415, 10.378, 0.537], [5.078, 7.297, 1.29], [5.706, 4.414, 2.157], [2.711, 3.264, 6.722], [3.899, 9.738, 1.351], [8.991, 0.997, 3.799], [2.448, 9.888, 4.343], [3.739, 2.209, 9.188], [0.171, 6.437, 7.295], [9.954, 4.251, 1.391], [10.754, 2.591, 10.563], [7.959, 0.074, 0.306], [3.558, 3.431, 3.155], [4.719, 10.066, 5.826], [5.754, 6.315, 9.222], [1.604, 4.413, 9.025], [0.284, 6.803, 11.009], [6.399, 9.354, 10.053], [4.498, 8.467, 8.447], [3.371, 6.276, 7.815], [5.968, 1.873, 3.133], [8.692, 8.51, 3.952], [9.037, 8.589, 10.376], [3.28, 6.844, 10.291], [1.273, 1.96, 8.443], [2.24, 6.49, 2.856], [10.521, 1.7, 1.823], [0.691, 8.846, 9.178], [6.202, 2.25, 6.915], [6.968, 8.417, 5.901], [10.639, 9.032, 6.852], [7.058, 10.93, 5.001], [6.461, 9.279, 1.896], [5.935, 1.562, 10.725], [8.681, 2.955, 7.041]], "Si": [[7.147, 3.382, 7.534], [3.746, 9.138, 4.871], [5.435, 9.699, 8.844], [8.012, 7.539, 5.045], [6.243, 5.225, 5.354], [7.553, 1.473, 10.81], [0.348, 9.888, 7.983], [1.472, 3.461, 7.735], [9.44, 8.111, 2.538], [5.159, 3.28, 3.179], [2.782, 10.895, 1.134], [10.829, 7.533, 6.281], [1.933, 0.169, 3.94], [3.509, 6.464, 6.214], [6.144, 4.918, 10.078], [4.955, 8.714, 2.042], [6.359, 9.937, 6.012], [4.507, 1.168, 10.106], [4.27, 6.954, 9.052], [10.503, 1.413, 3.453], [1.395, 6.404, 4.223], [9.93, 2.774, 0.757]], "Y": [[8.386, 10.247, 9.343], [11.056, 8.883, 0.17], [1.977, 3.381, 4.633], [3.045, 1.004, 7.274], [7.8, 10.825, 2.499], [0.418, 5.664, 1.584], [3.858, 5.439, 1.208], [1.275, 6.635, 9.181], [7.252, 7.749, 0.213], [7.867, 4.784, 2.072], [1.968, 2.82, 10.554], [7.274, 2.004, 4.93], [10.19, 1.994, 8.439], [9.86, 4.366, 5.435]]}}, "run_times": ["melt and quench on the learned potential PET-MAD-S 1.6 (with VASP's single points, to correct its pressure), 6 runs (101 atoms): 5,417 to 7,917 s each on 4 vCPUs (AMD EPYC).", "r²SCAN+rVV10 relaxation in VASP, 6 runs (101 atoms): 277 to 761 s each on 16 vCPUs (AMD EPYC, Intel Xeon).", "r²SCAN response to a field in VASP, 4 runs (101 atoms): 785 to 1,886 s each on 16 vCPUs (AMD EPYC, Intel Xeon).", "r²SCAN+rVV10 force constants in VASP, 4 runs (101 atoms): 428 to 834 s each on 16 vCPUs (AMD EPYC, Intel Xeon).", "r²SCAN+rVV10 elastic constants in VASP, 6 runs (101 atoms): 620 to 1,858 s each on 16 vCPUs (AMD EPYC, Intel Xeon).", "HSE06 levels in VASP, 4 runs (101 atoms): 179 to 309 s each on 16 vCPUs (AMD EPYC, Intel Xeon).", "r²SCAN optical spectrum in VASP, 4 runs (101 atoms): 516 to 831 s each on 16 vCPUs (AMD EPYC, Intel Xeon)."]}